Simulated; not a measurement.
{"formula": "Pb2MnOsO8", "space_group": "Cmmm", "property": "band gap", "method": {"name": "HSE06, without phonons or spin–orbit coupling", "program": "dft", "known_error": "In our tests HSE06 left no gap in two magnets that are measured to have one of about 1 eV or more."}, "notes": ["The calculation keeps the crystal's symmetry, so it could miss a gap that needs orbitals or charges to order, or atoms to pair.", "Spin–orbit coupling, which is left out, can open a gap in a partly filled 4d or 5d shell.", "The remaining notes are on the crystal's structure and ground state.", "Without a U, r²SCAN can turn an insulating oxide or halide with moments into a metal.", "r²SCAN can give a metal moments that are too large, or that the real one lacks, and can choose the wrong order."], "caution": "The crystal's structure or ground state is in some doubt; see the notes after the results.", "values": {"band_gap_eV": 0.0}, "structure": {"cell": {"a": 6.625, "b": 6.732, "c": 6.69}, "sites": [["Pb", "4k", 0, 0, 0.2441], ["Mn", "2b", 0.5, 0, 0], ["Os", "2c", 0.5, 0, 0.5], ["O", "4g", 0.2148, 0, 0], ["O", "4h", 0.2199, 0, 0.5], ["O", "8n", 0, 0.3217, 0.266]], "relaxed_in": "r²SCAN", "starting_structure": "a calculated one from the Alexandria database"}, "ground_state": {"method": "r²SCAN", "program": "dft", "energy_above_hull_meV_per_atom": 183, "band_gap_eV": 0.0, "band_gap_with_spin_orbit_eV": 0.0, "magnetic_order": "antiferromagnetic"}, "notes_on_the_results": {"notes": ["The bands touch, cross or nearly do, so any gap is under 0.05 eV.", "The band edges aren't followed once the gap has closed, so how far the bands overlap or have crossed is unknown.", "The remaining notes are on the crystal's structure and ground state.", "In its magnetic order, a distortion shifts atoms by up to 0.02 Å, which is averaged out in the structure that is given.", "Spin–orbit coupling takes the ground state's density of states at the Fermi level from 0.13 to 0.16 per eV per atom."]}, "run_times": {"this_property": ["HSE06 single point with band energies, 2 runs (48 atoms, 24 k-points, bands at 9 k-points, spin-polarised): 1.9 to 2.0 min each on 32 vCPUs (AMD EPYC).", "PBEsol+U single point, 5 runs (48 atoms, 6 k-points, spin-polarised): 10 to 13 s each on 4 vCPUs (AMD EPYC), summing to 57 s.", "PBEsol+U search for the lowest filling of the orbitals (48 atoms, 6 k-points, spin-polarised, light settings): 60 s on 16 vCPUs (AMD EPYC).", "Together these used 2.4 vCPU-hours."]}}